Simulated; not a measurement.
{"formula": "SrLa3Cr4O12", "space_group": "Cm", "property": "electric field gradients and quadrupole couplings", "method": {"name": "r²SCAN+U (U = 1 eV on Cr)", "program": "dft", "known_error": "In our tests on 74 crystals, none a known magnet or with a U, 83 quadrupole couplings lay typically 10% from the measured ones, but small ones can be far off, and in four salts with nearly degenerate d orbitals Fe's Mössbauer splittings were mostly 1.6 to 3 times too large."}, "notes": ["The gradients are for atoms at rest. Vzz is the tensor's principal value of largest size. A coupling is the size of eQVzz/h, for the isotope's tabulated quadrupole moment Q (Stone, IAEA, INDC(NDS)-0833, 2021). A site's number counts its element's sites in the structure's order.", "The gradients are those of the magnetic state, whose order, uneven filling of the orbitals or slight distortion can give a site a gradient or an asymmetry that the structure's symmetry forbids. Where it makes a site's atoms differ, the largest is given. An NQR line leaves out the hyperfine field of that order, which would split it.", "The remaining notes are on the crystal's structure and ground state.", "r²SCAN+U can choose the wrong magnetic order, or give one to a crystal that really has none."], "caution": "Some of these results are doubtful; see the notes after them.", "structure": {"cell": {"a": 7.792, "b": 7.65, "c": 7.78, "beta": 90.5}, "sites": [["Sr", "2a", 0, 0, 0], ["La", "2a", 0.0008, 0, 0.4942], ["La", "2a", 0.4947, 0, 0.4981], ["La", "2a", 0.5034, 0, 0.9945], ["Cr", "4b", 0.2491, 0.2499, 0.2462], ["Cr", "4b", 0.2489, 0.2498, 0.7487], ["O", "2a", 0.2262, 0, 0.7753], ["O", "2a", 0.2864, 0, 0.2187], ["O", "2a", 0.7161, 0, 0.2806], ["O", "2a", 0.7745, 0, 0.7094], ["O", "4b", 0.2446, 0.2829, 0.9977], ["O", "4b", 0.2488, 0.2152, 0.4974], ["O", "4b", 0.4992, 0.2182, 0.7444], ["O", "4b", 0.4989, 0.2806, 0.2554]], "relaxed_in": "r²SCAN+U (U = 1 eV on Cr)", "starting_structure": "a calculated one from the Materials Project"}, "values": {"sites": {"Sr": {"Vzz_1e21_V_per_m2": -3.8, "asymmetry": 0.07, "isotope": "87Sr", "quadrupole_coupling_size_MHz": 28.0, "highest_NQR_line_MHz": 4.67}, "La1": {"Vzz_1e21_V_per_m2": -6.92, "asymmetry": 0.06, "Vzz_axis": "towards a neighbouring O", "isotope": "139La", "quadrupole_coupling_size_MHz": 34.5, "highest_NQR_line_MHz": 7.38}, "La2": {"Vzz_1e21_V_per_m2": -7.22, "asymmetry": 0.59, "Vzz_axis": "towards a neighbouring O", "isotope": "139La", "quadrupole_coupling_size_MHz": 36.0, "highest_NQR_line_MHz": 7.43}, "La3": {"Vzz_1e21_V_per_m2": -7.26, "asymmetry": 0.48, "Vzz_axis": "towards a neighbouring O", "isotope": "139La", "quadrupole_coupling_size_MHz": 36.2, "highest_NQR_line_MHz": 7.57}, "Cr1": {"Vzz_1e21_V_per_m2": -2.14, "asymmetry": 0.28, "isotope": "53Cr", "quadrupole_coupling_size_MHz": 7.77, "highest_NQR_line_MHz": 3.94}, "Cr2": {"Vzz_1e21_V_per_m2": -2.24, "asymmetry": 0.82, "isotope": "53Cr", "quadrupole_coupling_size_MHz": 8.13, "highest_NQR_line_MHz": 4.5}, "O1": {"Vzz_1e21_V_per_m2": -5.61, "asymmetry": 0.64, "isotope": "17O", "quadrupole_coupling_size_MHz": 3.47, "highest_NQR_line_MHz": 0.976}, "O2": {"Vzz_1e21_V_per_m2": 4.21, "asymmetry": 0.65, "isotope": "17O", "quadrupole_coupling_size_MHz": 2.6, "highest_NQR_line_MHz": 0.73}, "O3": {"Vzz_1e21_V_per_m2": -4.32, "asymmetry": 0.89, "isotope": "17O", "quadrupole_coupling_size_MHz": 2.67, "highest_NQR_line_MHz": 0.72}, "O4": {"Vzz_1e21_V_per_m2": 4.0, "asymmetry": 0.78, "isotope": "17O", "quadrupole_coupling_size_MHz": 2.48, "highest_NQR_line_MHz": 0.679}, "O5": {"Vzz_1e21_V_per_m2": 5.66, "asymmetry": 0.42, "isotope": "17O", "quadrupole_coupling_size_MHz": 3.5, "highest_NQR_line_MHz": 1.02}, "O6": {"Vzz_1e21_V_per_m2": 4.91, "asymmetry": 0.07, "isotope": "17O", "quadrupole_coupling_size_MHz": 3.04, "highest_NQR_line_MHz": 0.912}, "O7": {"Vzz_1e21_V_per_m2": 5.17, "asymmetry": 0.2, "isotope": "17O", "quadrupole_coupling_size_MHz": 3.2, "highest_NQR_line_MHz": 0.953}, "O8": {"Vzz_1e21_V_per_m2": 5.35, "asymmetry": 0.24, "isotope": "17O", "quadrupole_coupling_size_MHz": 3.31, "highest_NQR_line_MHz": 0.983}}}, "ground_state": {"method": "r²SCAN+U", "program": "dft", "energy_above_hull_meV_per_atom": 7, "magnetic_order": "antiferromagnetic"}, "notes_on_the_results": {"notes": ["At Sr, Cr1, Cr2, O1, O2, O3, O4, O5, O6, O7 and O8, a coarser mesh of k-points may change the gradient by up to a quarter, or by 0.04 × 10²¹ V/m² where it is small.", "Where the asymmetry is near 1, Vzz's sign and axis say little.", "The remaining notes are on the crystal's structure and ground state.", "The crystal's relaxation began in space group P1 with 20 atoms in the primitive cell, and ended within 0.03 Å of the higher symmetry of space group Cm.", "The electrons with a U may settle in several states, and this is the lowest that a search found in this cell.", "The ground state's Fermi level lies about 0.3 eV below a gap of about 2.0 eV, with 2 holes between them for every 40 atoms. A functional without exact exchange, or a high symmetry, can spread out a carrier that the real crystal traps.", "The crystal comes out as a metal with its U, which suits insulators: a U favours moments, and an order of charges or orbitals that would open a gap can be missed."]}, "run_times": {"this_property": ["r²SCAN+U single point with electric field gradients, 2 runs (40 atoms, spin-polarised): 2.5 min (108 k-points) and 15 min (240 k-points) on 16 vCPUs (AMD EPYC)."]}}